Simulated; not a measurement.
{"formula": "Y4Rh2In5", "space_group": "P2/m", "property": "orbital make-up of the electronic states", "method": {"name": "r²SCAN, with Löwdin's projections of the states", "program": "our DFT code", "known_error": "In our tests on 61 crystals, our DFT code and VASP agreed within 0.05 eV on a centre and 1 point on a share nine times in ten, but another choice of orbitals often changes a share by 10 to 60% of itself, and typically moves a centre by 0.1 eV, or by 0.3 for an early metal's d and 0.7 for a metal's p."}, "notes": ["Our DFT code projects the states on free atoms' orbitals, made orthogonal by Löwdin's method, and our own script averages over energy, so counts and shares are approximate.", "A shell's centre is the mean energy of the middle 80% of its filled states, over all its element's atoms, and its marks are the means around their 10% and 90% points. Its count includes its share of the bonds, so a formally empty shell has one too.", "Energies are from the Fermi level, and states are counted down to −12 eV, or −17 for Y 4d, In 5s and In 5p. A shell may have gaps between its marks, so its centre is a mean and needn't be a level. Weight in a distant band can pull a mark far out, and the centre too.", "Densities of states are of both spins, and are converged to about 5%, except beside narrow peaks and in dips. Those at the Fermi level are averaged over about 0.1 eV, so beside a steep edge they take in its tail.", "The rest of the states lies in shells that aren't named, such as most elements' outer s, or in no orbital, as between the atoms. Most metals' empty p shells aren't projected on, so their neighbours' counts and shares take in part of that weight.", "The d shell of Y is wide enough to take in part of the neighbours' states, so its weight in the filled states and at the Fermi level can be too high.", "These states are calculated without spin–orbit coupling, which would split In 5p."], "structure": {"cell": {"a": 7.684, "b": 3.6, "c": 9.604, "beta": 94.48}, "sites": [["Y", "2m", 0.2804, 0, 0.5554], ["Y", "2m", 0.3274, 0, 0.1477], ["Rh", "2n", 0.425, 0.5, 0.3578], ["In", "1b", 0, 0.5, 0], ["In", "2n", 0.0483, 0.5, 0.3224], ["In", "2n", 0.3215, 0.5, 0.8461]], "relaxed_in": "r²SCAN", "starting_structure": "a calculated one from the Alexandria database"}, "values": {"filled_shells": {"Y 4d": {"electrons_per_atom": 2.0, "centre_eV": -2.21, "lower_mark_eV": -5.1, "upper_mark_eV": -0.4}, "Rh 4d": {"electrons_per_atom": 8.4, "centre_eV": -2.44, "lower_mark_eV": -3.4, "upper_mark_eV": -1.2}, "In 5s": {"electrons_per_atom": 1.1, "centre_eV": -5.59, "lower_mark_eV": -7.8, "upper_mark_eV": -2.2}, "In 5p": {"electrons_per_atom": 2.1, "centre_eV": -2.37, "lower_mark_eV": -6.1, "upper_mark_eV": -0.4}}, "states_at_the_fermi_level_per_eV_per_atom": 0.54, "mean_states_per_eV_per_atom_in_ranges_from_the_fermi_level": {"−1.5 to 0 eV": 0.64, "−0.3 to 0 eV": 0.51, "0 to 0.3 eV": 0.57, "0 to 1.5 eV": 0.49}, "shares_at_the_fermi_level_percent": {"Y 4d": 41, "In 5p": 36, "Rh 4d": 10, "In 5s": 4, "the rest": 9}, "states_at_the_fermi_level_per_eV_per_atom_of_its_element": {"Y 4d": 0.62, "Rh 4d": 0.29, "In 5s": 0.046, "In 5p": 0.43}}, "ground_state": {"method": "r²SCAN", "program": "our DFT code", "energy_above_hull_meV_per_atom": 65, "magnetic_order": "none"}, "notes_on_the_results": {"notes": ["Within 1.5 eV of the Fermi level the density of states, per eV and atom and averaged over about 0.1 eV, is highest (0.79) at −0.90 eV. Within 1.5 eV of the Fermi level it is lowest (0.41) at +1.00 eV."]}, "run_times": {"this_property": ["Our DFT code, r²SCAN single point with density of states (11 atoms, 200 k-points, 1,134-point k-mesh for the density of states): 78 s on 16 vCPUs (Intel Xeon)."]}}